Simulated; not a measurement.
{"fragment": "CoCp(CO)2", "formula": "CoC7H5O2", "covered_by": "(Cp)*, 3 in the cell, or 1.9 a nm²", "abbreviations": {"Cp": "cyclopentadienyl, C5H5"}, "face": "CoSi(100)", "about": "Part of a network of reactions for the thermal atomic layer deposition of CoSi on itself. The slab was cut from the crystal at rev-vdW-DF2's lattice (a = 4.419 Å), and is 7.5 Å thick, with its lowest 50% of atoms held and Co and Si outermost. In rev-vdW-DF2 it had the lowest surface energy, by only 1 to 3%, of 29 endings of 6 low-index faces that aren't polar, each in its smallest cell, at chemical potentials midway between those of the film's equilibria with its two neighbouring solids. In rev-vdW-DF2's tests of this slab with Cl, CO and an adatom, a finer k-mesh than the energies' moved an energy of adsorption by up to 0.008 eV (0.5%), a wider cell (where the site was the same) by 0.005 eV (0.3%), and more held layers by 0.01 eV (0.7%), where the percentages are of those energies' mean size. The clean slab has no moment in rev-vdW-DF2, but r²SCAN+rVV10 has a magnetic state that is 20 meV an atom lower, which isn't used.", "method": "Plane-wave PAW DFT in our DFT code. rev-vdW-DF2 made the structures and vibrations, from starts that learned potentials proposed, and r²SCAN+rVV10, optB88-vdW and RPBE are single points on those structures. optB88-vdW is close kin to rev-vdW-DF2, so their agreement shows little. RPBE has no dispersion, so it binds large fragments too weakly, to the slab and to each other. A star marks what is adsorbed. Energies are electronic, with no zero-point energy unless they say so. PET-MAD ran with D3 dispersion. The slab is Co64Si64, with its lowest 64 atoms held, in a cell of 1.56 nm² by 27.5 Å, with a dipole correction. Its k-mesh is 2×2 shifted for structures and 2×2 shifted for energies, which are extrapolated from a Gaussian smearing of 0.2 eV. Each energy had a search for lower electronic states. rev-vdW-DF2's also tested for a magnet, and the other methods have spin only where it found one. In a bond or a structure the slab's atoms are marked (s) and the layer's (l), and z is from the slab's highest atom under the layer alone. Atoms count as bonded within 1.22 times the sum of their covalent radii plus 0.1 Å, and hollows of different stacking aren't told apart. Wavenumbers are with the slab held still, so by the reduced mass the stretch of a bond to one of its atoms is too low, by up to about half where that atom is much the lighter. The layer is held still too, so the stretch of a heavy atom's bond to one of its light atoms can be several times too low. The layer's copies are spectators, and whatever the equation names is added to them. Every structure has that same count, which stay whole on the slab but are arranged anew, and its energy is taken against the layer alone, as its own search arranged it, which needn't be the lowest way. What is added can squeeze the spectators into the rest of a small cell, which can cost more than on a wide face at this coverage. Only a metal atom that is added, bare or in a complex, may bond to spectators, and not if one of its ligands is their like. Any other bond to one counts as another species, and so as another step. Whether such a layer would form, or last at a process's temperature, isn't tested here.", "the_layer_alone_in_rev-vdW-DF2": {"copies_by_their_bonds": {"C to 1 Co (×2); C to 1 Si": 3}}, "known_errors": ["Against 9 binding energies of H, O and small molecules on Ru, Rh and Ir, derived from measurements, the mean absolute error was 0.33 eV (29% of the mean size) in rev-vdW-DF2, 0.49 (43%) in r²SCAN+rVV10, 0.33 (29%) in optB88-vdW and 0.29 (25%) in RPBE. In rev-vdW-DF2, all of them were too strong. RPBE's error is mostly that of NH₃ and two alkanes, which it binds too weakly or not at all. In rev-vdW-DF2, 7 differences between them of over 0.2 eV (0.61 on average) were 25% off, and 100% had the right sign. So rev-vdW-DF2 missed our pass mark (0.2 eV and 25%, with differences under 50% off and 85% right in sign). Trends between faces are barely tested. No measured case had a halogen, a precursor or a large ligand, or was on Mo or a compound.", "In all 26 whole reactions that were checked against tabulated enthalpies (of metal halides, carbonyls and RuO₄), all four methods put the way from the gaseous precursor to the film too far uphill, by a mean 1.6 to 1.9 eV a molecule (47% to 57% of the mean size). Their spread doesn't show this error, and how it's shared among the steps is unknown.", "That check is of clean faces. Among spectators only two values were checked, water's binding among O on Ru and CO's barrier to burning among O on Rh (with 0.44 of a layer, against the measured 0.5), and the mean absolute error was 0.18 eV (20% of the mean size) in rev-vdW-DF2, 0.33 (37%) in r²SCAN+rVV10, 0.18 (21%) in optB88-vdW and 0.27 (30%) in RPBE. These are too few for a pass.", "A lower arrangement may exist. A fragment that is no step's reactant has seldom had such a start.", "Of 161 random states and tops on covered faces, a search twice as long from another seed found one lower by over 0.1 eV for 29 (18%), by 1.12 eV at most, and only a higher one for 25. It found one for 1 of the 2 that had none.", "In 14 random cases with no spin in the narrower cells, VASP's r²SCAN+rVV10 gave the saddles' heights over their two ends within 0.008 eV of this program's on average (1.0% of their mean size), and 0.04 eV at worst."], "search": "The learned potential PET-MAD relaxed 56 starts, and then 32 changes to the lowest. The starts brought the free molecule down onto the layer or into a hole in it, or took its poses from the clean face, so a lower form may lie behind a barrier. Some were set aside, as it broke up (1 start). Another learned potential relaxed the lowest again. DFT relaxed 6 of the proposed structures.", "reaction": "CoCp(CO)2(g) → CoCp(CO)2*", "its_energy_eV": {"covered": {"rev-vdW-DF2": -1.98, "r²SCAN+rVV10": -2.32, "optB88-vdW": -2.01, "RPBE": -0.07, "range": "2.25 eV, 141% of their mean size (0.34 eV without RPBE)", "signs": "agree"}, "clean": {"rev-vdW-DF2": -2.22, "r²SCAN+rVV10": -2.5, "optB88-vdW": -2.27, "RPBE": -0.79}}, "rise_from_the_clean_face_eV": {"rev-vdW-DF2": 0.25, "r²SCAN+rVV10": 0.17, "optB88-vdW": 0.26, "RPBE": 0.72, "range": "0.55 eV, 157% of their mean size (0.09 eV without RPBE)", "signs": "agree"}, "entrance": "PET-MAD pressed the molecule through the layer onto the slab and lifted it off in several ways, and DFT relaxed only the highest point of the lowest one or two, with the height of its centre held and springs that keep its bonds from stretching far, which can raise it. A point whose layer then moved by over 0.8 Å is passed over, so the easiest way in may be lower. It lay 4.2 Å from the slab, and at -0.35 eV against the free molecule in rev-vdW-DF2. So no clear barrier over the gas was seen, but the potential may hide one further in.", "in_rev-vdW-DF2": {"bonded": "Co to 1 Co and 1 Si; C to 1 Co and 1 Si; O to 1 Co; C to 1 Co", "bonded_on_the_clean_face": "Co to 1 Co and 1 Si; C to 1 Co", "bonds_to_the_slab_Å": {"Co1–Si(s)": [2.32], "Co1–Co(s)": [2.59], "C12–Co(s)": [2.05], "C12–Si(s)": [2.13], "O13–Co(s)": [2.08], "C14–Co(s)": [1.84]}, "own_bonds_Å": {"Co1–C2": 2.1, "Co1–C4": 2.1, "C2–C4": 1.42, "Co1–C6": 2.06, "C4–C6": 1.43, "Co1–C8": 2.11, "C6–C8": 1.44, "Co1–C10": 2.14, "C2–C10": 1.44, "C8–C10": 1.41, "Co1–C12": 1.82, "C12–O13": 1.22, "Co1–C14": 1.97, "C14–O15": 1.19}, "bader_charge_e": -0.81, "bader_charges_e": {"Co1": 0.49, "C2": -0.12, "C4": -0.11, "C6": -0.1, "C8": -0.09, "C10": -0.08, "C12": 0.38, "O13": -1.09, "C14": 0.69, "O15": -1.14}, "work_function_eV": {"the_layer_alone": 4.33, "with_it": 4.2}, "moment_of_the_cell_μB": 0.04, "wavenumbers_cm-1": "73 87 98 109 122 135 162 186 250 276 319 348 363 368 397 428 470 483 549 573 582 795 806 818 821 859 901 911 994 1019 1052 1057 1116 1252 1337 1351 1399 1430 1562 1743 3098 3143 3150 3160 3170", "to_the_nearest_spectators_Å": ["H3–H(l) 2.11", "O15–H(l) 2.36", "H5–H(l) 3.13"], "structure_Å": "Co1 0.00 0.00 2.06; C2 0.20 -1.89 2.96; H3 0.67 -2.73 2.46; C4 -1.17 -1.53 2.88; H5 -1.94 -2.06 2.31; C6 -1.33 -0.30 3.60; H7 -2.25 0.27 3.72; C8 -0.06 0.06 4.17; H9 0.15 0.95 4.76; C10 0.87 -0.92 3.78; H11 1.94 -0.91 4.00; C12 -0.78 1.57 1.59; O13 -1.40 2.53 2.02; C14 1.87 0.37 1.58; O15 2.67 0.96 2.24; Si(s) -0.71 0.30 -0.13; Co(s) 1.50 -0.54 0.02; Co(s) -1.61 2.49 -0.05; H(l) -0.63 -4.33 2.92; H(l) 4.72 -0.21 2.37; H(l) -4.03 -4.34 2.76"}, "doubts": ["Some of these results are doubtful; see the notes after them."], "notes_on_the_results": {"doubts": ["CoCp(CO)2* has a moment, but r²SCAN+rVV10 would make the whole slab a magnet. So that method ran without spin, and its energy includes rev-vdW-DF2's change with spin, of -0.00 eV.", "In rev-vdW-DF2 1 of 6 starts of CoCp(CO)2* didn't stay as they were. The lowest of those became CoCp(CO)* + CO*, 0.10 eV below the given state, which may be short-lived."]}, "run_times": ["a search for a fragment's layers with the learned potential PET-MAD (228 atoms): 5,561 s on 16 vCPUs (AMD EPYC).", "anneals by molecular dynamics, and relaxations with a learned potential, and not DFT (158 atoms): 165 s on one shared H100.", "relaxations with a learned potential, and not DFT, 2 runs (158 to 173 atoms): 2 to 5 s each on one shared H100.", "rev-vdW-DF2 relaxation of a slab in our DFT code, 10 runs (158 to 173 atoms): 248 to 2,476 s each on 16 vCPUs (AMD EPYC, Intel Xeon).", "rev-vdW-DF2 single point on a slab in our DFT code, with a search for lower electronic states, 8 runs (158 to 173 atoms): 51 to 3,997 s each on 16 vCPUs (AMD EPYC, Intel Xeon).", "a search for a fragment's poses with the learned potential PET-MAD (143 atoms): 3,022 s on 16 vCPUs (AMD EPYC).", "a search for a fragment's poses among spectators with the learned potential PET-MAD (173 atoms): 2,554 s on 16 vCPUs (AMD EPYC).", "r²SCAN+rVV10 single point on a slab in our DFT code, with a search for lower electronic states, 4 runs (158 to 173 atoms): 267 to 606 s each on 16 vCPUs (AMD EPYC, Intel Xeon).", "optB88-vdW single point on a slab in our DFT code, with a search for lower electronic states, 4 runs (158 to 173 atoms): 83 to 1,653 s each on 16 vCPUs (AMD EPYC, Intel Xeon).", "RPBE single point on a slab in our DFT code, with a search for lower electronic states, 4 runs (158 to 173 atoms): 68 to 980 s each on 16 vCPUs (Intel Xeon).", "rev-vdW-DF2 force constants of an adsorbate by finite differences in our DFT code, 3 runs (173 atoms): 1,827 to 7,009 s each on 16 vCPUs (AMD EPYC, Intel Xeon).", "rev-vdW-DF2 relaxation with a molecule's height held in our DFT code, with the learned potential PET-MAD choosing the steps, 2 runs (173 atoms): 600 to 914 s each on 16 vCPUs (AMD EPYC, Intel Xeon)."]}